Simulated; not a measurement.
{"formula": "ZrTi2Ni6", "space_group": "P-1", "property": "electric field gradients and quadrupole couplings", "method": {"name": "r²SCAN", "program": "our DFT code", "known_error": "In our tests on 74 crystals, 83 quadrupole couplings of various elements lay typically 10% from the measured ones, and within 25% four times in five, though small ones can be far off."}, "notes": ["The gradients are for atoms at rest. Vzz is the tensor's principal value of largest size. A coupling is the size of eQVzz/h, for the isotope's tabulated quadrupole moment Q (Stone, IAEA, INDC(NDS)-0833, 2021). A site's number counts its element's sites in the structure's order."], "caution": "Some of these results are doubtful; see the notes after them.", "structure": {"cell": {"a": 4.397, "b": 4.527, "c": 6.232, "alpha": 76.91, "beta": 73.04, "gamma": 87.53}, "sites": [["Zr", "1a", 0, 0, 0], ["Ti", "2i", 0.337, 0.6705, 0.3347], ["Ni", "2i", 0.1161, 0.568, 0.7552], ["Ni", "2i", 0.2282, 0.1303, 0.5326], ["Ni", "2i", 0.4472, 0.2341, 0.1048]], "relaxed_in": "r²SCAN", "starting_structure": "a calculated one from the Alexandria database"}, "values": {"sites": {"Zr": {"Vzz_1e21_V_per_m2": -4.63, "asymmetry": 0.42, "isotope": "91Zr", "quadrupole_coupling_size_MHz": 19.7, "highest_NQR_line_MHz": 5.72}, "Ti": {"Vzz_1e21_V_per_m2": 1.33, "asymmetry": 0.94, "Vzz_axis": "at 59° to its shortest bond (to Ni)", "isotope": "49Ti", "quadrupole_coupling_size_MHz": 7.96, "highest_NQR_line_MHz": 1.54}, "Ni1": {"Vzz_1e21_V_per_m2": -5.3, "asymmetry": 0.48, "isotope": "61Ni", "quadrupole_coupling_size_MHz": 20.8, "highest_NQR_line_MHz": 10.8}, "Ni2": {"Vzz_1e21_V_per_m2": -4.73, "asymmetry": 0.12, "isotope": "61Ni", "quadrupole_coupling_size_MHz": 18.5, "highest_NQR_line_MHz": 9.29}, "Ni3": {"Vzz_1e21_V_per_m2": -4.55, "asymmetry": 0.48, "isotope": "61Ni", "quadrupole_coupling_size_MHz": 17.8, "highest_NQR_line_MHz": 9.24}}}, "ground_state": {"method": "r²SCAN", "program": "our DFT code", "energy_above_hull_meV_per_atom": 109, "magnetic_order": "none"}, "notes_on_the_results": {"notes": ["The gradient at Ni1, Ni2 and Ni3 is less sure than the known error says. In our repeats of gradients over 0.3 × 10²¹ V/m² that passed our other checks, our DFT code's and VASP's sizes differed by over a quarter at 17 of 48 sites of Ni and 12 of 44 of Ir, against 4% of all others.", "At Zr, Ni1, Ni2 and Ni3, a coarser mesh of k-points may change the gradient by up to a quarter, or by 0.04 × 10²¹ V/m² where it is small.", "Where the asymmetry is near 1, Vzz's sign and axis say little."]}, "run_times": {"this_property": ["Our DFT code, r²SCAN single point with electric field gradients, 2 runs (9 atoms): 68 s (1,862 k-points) and 1.8 min (3,840 k-points) on 16 vCPUs (AMD EPYC)."]}}